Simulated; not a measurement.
{"formula": "RbMoO(PO4)Cl", "space_group": "P4/nmm", "property": "phonon spectrum", "method": {"name": "harmonic phonons by finite displacements in r²SCAN+U", "program": "The DFT code for the forces and phonopy 4.13 for the interpolation, with our own scripts for the force constants and sums", "known_error": "In our tests of r²SCAN on magnetic insulators, mostly with a U, the highest optical frequency at Γ, without any longitudinal shift, was typically 1% from the measured one and at worst 35% (17 crystals), and the entropy, which lacks the spins' part, up to 22% too low (4)."}, "notes": ["The force constants are from frozen waves at 6 distinct wavevectors, on a superlattice that is at least 12 Å across.", "Its magnetic state has less symmetry than its space group, as has any distortion that comes with it, which can split modes, and where it makes two kinds of one named point, the softer is listed.", "The LO–TO splitting is from Born charges and ε∞ found by perturbation theory with PBEsol+U, on the crystal as relaxed in PBEsol+U, with a U of 4.38 eV on Mo, so the longitudinal modes and the highest frequency are less sure than the rest.", "The optical frequencies at Γ are without the shift of the longitudinal modes.", "The sums over the modes are given whether or not the crystal survives to each temperature, and leave out anharmonicity, thermal expansion and the spins' part.", "An instability between the calculated wavevectors could be missed, as could a weak one to a uniform strain.", "The Debye temperature is that of a Debye spectrum with the same mean frequency, and can lie far from the usual one, which rests on the sound waves.", "The dispersion's lines are in the reciprocal axes of the conventional cell, and run from Γ up to the wave that doubles the primitive cell. A point with * is interpolated, which is least sure for the lowest branches, and can make a real mode imaginary. At ζ = 0 the longitudinal modes have their shift for that direction. The moments make some equivalent directions unlike. Each line is only one of those, and its indices don't say which.", "The remaining notes are on the crystal's structure and ground state.", "The gap in r²SCAN+U may be too narrow, but a U on Mo or W can also open a gap in a crystal that is really a metal.", "r²SCAN+U can choose the wrong magnetic order, or give one to a crystal that really has none.", "A U can give moments to a compound with one d electron that really has none, as it does the metal SrVO₃, and VO₂, whose ions really pair."], "caution": "Some of these results are doubtful; see the notes after them.", "structure": {"origin_choice": 2, "cell": {"a": 6.486, "c": 7.547}, "sites": [["Rb", "2a", 0.75, 0.25, 0], ["Mo", "2c", 0.25, 0.25, 0.4121], ["P", "2b", 0.75, 0.25, 0.5], ["O", "2c", 0.25, 0.25, 0.6321], ["O", "8i", 0.25, 0.5618, 0.3764], ["Cl", "2c", 0.25, 0.25, 0.0649]], "relaxed_in": "r²SCAN+U (U = 2.7 eV on Mo)", "starting_structure": "a calculated one from the Materials Project"}, "values": {"has_imaginary_modes": null, "highest_frequency_cm-1": 1167, "optical_frequencies_at_gamma_cm-1": [15, 57, 60, 60, 62, 62, 68, 70, 78, 108, 108, 130, 141, 141, 150, 150, 161, 189, 189, 206, 206, 214, 215, 226, 227, 254, 255, 334, 392, 392, 392, 393, 394, 488, 511, 522, 522, 539, 539, 655, 670, 988, 989, 993, 993, 1007, 1012, 1014, 1034, 1037, 1139], "highest_longitudinal_frequency_at_gamma_cm-1": 1167, "frequencies_at_zone_boundary_cm-1": {"Z": [15, 15, 15, 37, 38, 60, 65, 71, 71, 72, 73, 82, 108, 108, 138, 138, 139, 152, 152, 161, 189, 189, 206, 206, 215, 222, 240, 242, 254, 255, 334, 392, 392, 392, 392, 394, 484, 510, 522, 522, 539, 539, 659, 681, 988, 989, 993, 993, 1010, 1014, 1021, 1036, 1041, 1166], "R": [39, 39, 61, 61, 66, 66, 73, 73, 86, 86, 115, 115, 127, 127, 137, 137, 144, 144, 160, 160, 176, 176, 212, 212, 218, 218, 240, 240, 278, 278, 375, 375, 392, 392, 417, 417, 498, 498, 519, 519, 531, 531, 678, 678, 991, 991, 1012, 1012, 1018, 1018, 1032, 1032, 1122, 1122], "X": [41, 41, 49, 49, 59, 59, 75, 75, 87, 87, 116, 116, 124, 124, 143, 143, 145, 145, 159, 159, 175, 175, 210, 210, 214, 214, 239, 239, 281, 281, 375, 375, 392, 392, 417, 417, 504, 504, 520, 520, 531, 531, 673, 673, 991, 991, 1010, 1010, 1014, 1014, 1031, 1031, 1130, 1130], "M": [44, 44, 71, 71, 81, 81, 81, 81, 106, 106, 108, 109, 135, 136, 140, 140, 144, 144, 154, 154, 210, 210, 221, 221, 224, 224, 251, 251, 267, 267, 384, 384, 396, 396, 438, 438, 501, 501, 512, 512, 529, 529, 676, 676, 1006, 1006, 1016, 1016, 1019, 1019, 1020, 1020, 1137, 1138], "A": [65, 65, 71, 71, 71, 71, 81, 81, 109, 109, 114, 114, 133, 133, 138, 138, 141, 141, 154, 154, 207, 207, 223, 223, 226, 226, 251, 251, 266, 266, 384, 384, 396, 396, 438, 438, 501, 501, 507, 507, 528, 528, 681, 681, 1006, 1006, 1018, 1018, 1020, 1020, 1024, 1024, 1129, 1130]}, "dispersion_cm-1": {"(ζ, 0, 0)": {"ζ = 0": [0, 0, 0, 15, 57, 60, 62, 62, 62, 68, 70, 78, 108, 118, 130, 141, 141, 150, 159, 161, 189, 189, 206, 206, 214, 215, 226, 227, 254, 274, 334, 392, 392, 393, 394, 466, 488, 511, 522, 522, 539, 539, 655, 670, 989, 993, 993, 1007, 1012, 1014, 1034, 1037, 1103, 1139], "ζ = 1/4*": [15, 30, 44, 55, 59, 62, 66, 71, 74, 82, 96, 106, 108, 120, 138, 139, 142, 151, 153, 174, 182, 185, 191, 212, 222, 222, 225, 235, 250, 282, 350, 390, 392, 392, 401, 449, 493, 508, 519, 525, 532, 537, 664, 672, 989, 992, 998, 1008, 1012, 1024, 1028, 1033, 1116, 1135], "ζ = 1/2": [41, 41, 49, 49, 59, 59, 75, 75, 87, 87, 116, 116, 124, 124, 143, 143, 145, 145, 159, 159, 175, 175, 210, 210, 214, 214, 239, 239, 281, 281, 375, 375, 392, 392, 417, 417, 504, 504, 520, 520, 531, 531, 673, 673, 991, 991, 1010, 1010, 1014, 1014, 1031, 1031, 1130, 1130]}, "(ζ, ζ, 0)": {"ζ = 0": [0, 0, 0, 15, 57, 60, 62, 62, 62, 68, 70, 78, 108, 118, 130, 141, 141, 150, 159, 161, 189, 189, 206, 206, 214, 215, 226, 227, 254, 274, 334, 392, 392, 393, 394, 466, 488, 511, 522, 522, 539, 539, 655, 670, 989, 993, 993, 1007, 1012, 1014, 1034, 1037, 1103, 1139], "ζ = 1/4*": [21, 49, 57, 68, 68, 70, 71, 86, 95, 99, 104, 111, 114, 124, 136, 137, 137, 155, 163, 168, 170, 195, 210, 217, 218, 224, 227, 237, 252, 277, 363, 388, 388, 390, 415, 456, 497, 509, 510, 527, 527, 532, 663, 673, 991, 996, 1006, 1010, 1017, 1025, 1028, 1030, 1121, 1133], "ζ = 1/2": [44, 44, 71, 71, 81, 81, 81, 81, 106, 106, 108, 109, 135, 136, 140, 140, 144, 144, 154, 154, 210, 210, 221, 221, 224, 224, 251, 251, 267, 267, 384, 384, 396, 396, 438, 438, 501, 501, 512, 512, 529, 529, 676, 676, 1006, 1006, 1016, 1016, 1019, 1019, 1020, 1020, 1137, 1138]}, "(0, 0, ζ)": {"ζ = 0": [0, 0, 0, 15, 57, 60, 60, 62, 62, 68, 70, 93, 108, 108, 130, 141, 141, 150, 150, 161, 189, 189, 206, 206, 215, 222, 227, 254, 255, 256, 334, 392, 392, 393, 393, 394, 488, 511, 522, 522, 539, 539, 655, 679, 988, 989, 993, 993, 1007, 1014, 1019, 1034, 1037, 1167], "ζ = 1/4*": [7, 7, 15, 37, 48, 48, 61, 67, 68, 71, 72, 89, 108, 108, 135, 140, 140, 151, 151, 161, 189, 189, 206, 206, 215, 222, 230, 252, 254, 255, 334, 392, 392, 392, 392, 393, 486, 511, 522, 522, 539, 539, 657, 680, 988, 989, 993, 993, 1009, 1014, 1020, 1035, 1039, 1167], "ζ = 1/2": [15, 15, 15, 37, 38, 60, 65, 71, 71, 72, 73, 82, 108, 108, 138, 138, 139, 152, 152, 161, 189, 189, 206, 206, 215, 222, 240, 242, 254, 255, 334, 392, 392, 392, 392, 394, 484, 510, 522, 522, 539, 539, 659, 681, 988, 989, 993, 993, 1010, 1014, 1021, 1036, 1041, 1166]}}, "density_of_states": {"bin_width_cm-1": 100, "percent_of_modes": [19, 21, 15, 8, 5, 10, 4, 0, 0, 4, 12, 3]}, "mean_frequency_cm-1": 397, "mean_frequency_by_element_cm-1": {"Rb": 72, "Mo": 247, "P": 643, "O": 490, "Cl": 161}, "debye_temperature_of_the_mean_frequency_K": 761, "widest_gap_cm-1": 307, "branch_groups": [{"branches": 30, "range_cm-1": [0, 286], "kinetic_energy_percent": {"O": 39, "Cl": 20, "Rb": 20, "Mo": 16}}, {"branches": 6, "range_cm-1": [334, 466], "kinetic_energy_percent": {"O": 87}}, {"branches": 6, "range_cm-1": [484, 539], "kinetic_energy_percent": {"O": 73, "P": 23}}, {"branches": 2, "range_cm-1": [655, 681], "kinetic_energy_percent": {"O": 72, "P": 25}}, {"branches": 10, "range_cm-1": [988, 1167], "kinetic_energy_percent": {"O": 74, "P": 23}}], "zero_point_energy_meV_per_atom": 73.8, "vibrational_free_energy_meV_per_atom": {"50 K": 73, "100 K": 70, "200 K": 57, "298 K": 36, "600 K": -63, "1000 K": -248}, "vibrational_entropy_J_per_K_mol_atoms": {"50 K": 3.1, "100 K": 8.4, "200 K": 17.3, "298 K": 24.0, "600 K": 38.2, "1000 K": 50.1}, "isochoric_heat_capacity_J_per_K_mol_atoms": {"50 K": 5.3, "100 K": 10.2, "200 K": 15.3, "298 K": 18.2, "600 K": 22.3, "1000 K": 23.8}, "isochoric_specific_heat_at_298_K_J_per_g_K": 0.499, "mean_on_site_force_constant_N_per_m": {"Rb": 30, "Mo": 607, "P": 988, "O": 340, "Cl": 60}, "rms_displacement_along_one_axis_at_298_K_Å": null, "rms_displacement_along_one_axis_at_0_K_Å": null, "rms_displacement_by_axis_at_298_K_Å": null}, "ground_state": {"method": "r²SCAN+U", "program": "dft", "energy_above_hull_meV_per_atom": 0, "magnetic_order": "antiferromagnetic"}, "notes_on_the_results": {"notes": ["The mode of 15 cm⁻¹ at Γ is within the calculation's noise of zero, and so might be imaginary.", "The zone's boundary is listed only where a wave doubles the cell. The softest mode there has 36% of its kinetic energy on Mo, 32% on O, 13% on Rb and 11% on P, and moves the atoms mostly perpendicular to c. O moves furthest.", "A mode at Γ or on the zone's boundary is too soft, beside the calculation's noise, to be sure of its frequency or that it's real, so the displacements are unsettled and may be far off, and the sums at 50 to 200 K are less sure than the rest.", "The forces are those of its calculated antiferromagnetic order at 0 K."]}, "run_times": {"this_property": ["r²SCAN+U single point, 22 runs (36 atoms, 32 k-points, spin-polarised): 45 s to 3.5 min each on 4 vCPUs, summing to 42 min.", "r²SCAN+U single point, 40 runs (spin-polarised): from 20 s (36 atoms, 32 k-points) to 72 s (72 atoms, 16 k-points) on 16 vCPUs, summing to 35 min.", "r²SCAN+U single point, 7 runs (spin-polarised): from 4 s (36 atoms, 32 k-points) to 5 s (72 atoms, 16 k-points) on one H100 GPU, summing to 33 s.", "PBEsol+U single point, 3 runs (36 atoms, spin-polarised): from 22 s (16 k-points) to 29 s (75 k-points) on 4 vCPUs, summing to 77 s.", "PBEsol+U search for the lowest filling of the orbitals (36 atoms, 9 k-points, spin-polarised, light settings): 39 s on 4 vCPUs (Intel Xeon 6975P-C).", "PBEsol+U relaxation (36 atoms, 16 k-points, spin-polarised, 5 steps): 19 s on 4 vCPUs (AMD EPYC 9R45).", "PBEsol+U single point with band energies, 2 runs (36 atoms, 75 k-points, spin-polarised): 42 s (bands at 24 k-points) and 52 s (bands at 56 k-points) on 16 vCPUs (AMD EPYC).", "PBEsol+U single point with band energies (36 atoms, 75 k-points, bands at 11 k-points, spin-polarised): 4 s on one H100 GPU.", "PBEsol+U DFPT permittivity and Born charges with their ground state (36 atoms, 3×3×3 k-mesh, 4×4×4 k-mesh for the field's response in a reduced basis, spin-polarised): 4.4 min on 16 vCPUs (AMD EPYC).", "phonopy, phonon spectrum and thermal properties from given force constants (18 atoms): 4 s on 4 vCPUs (Intel Xeon).", "phonopy, phonon density of states from given force constants (18 atoms): 2 s on 4 vCPUs (AMD EPYC).", "phonopy, phonon dispersion from given force constants (18 atoms): 2 s on 4 vCPUs (Intel Xeon).", "Together these used 14 vCPU-hours and 37 s of an H100."]}}